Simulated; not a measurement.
{"material": "amorphous Hf₅₇Al₃₁Zr₁₂ oxide", "family": "amorphous high-κ oxides", "design": {"base": "Hf", "second": "Zr", "second_percent": 12, "third": "Al", "third_percent": 31, "fourth": null, "fourth_percent": 0, "nitrogen": 0}, "nominal_atomic_percent": {"Al": 10.9, "Hf": 20.04, "O": 64.85, "Zr": 4.22}, "method": "One cell of this glass, which learned potentials quenched from the melt and DFT then relaxed. One cell's values scatter about the glass's. Springs kept the hot anions from pairing. So fast a quench leaves more disorder than a real glass has, and the composition may really crystallise or unmix. VASP then calculated the cells in r²SCAN+rVV10 at one k-point, without spin. A cell counts as relaxed if no force is over 0.15 eV/Å. A learned potential proposes how the ions follow a strain or a field, and directions in which it slides are pinned. That can leave one cell's modulus a fifth too high. The moduli are Voigt's averages, an upper bound. Neighbours are counted within 1.32 times the cation's usual distance to its three nearest anions, and their means are over the cations. The mean bond length averages each kind of bond's median. The formation energy is from the elements' crystals and molecules, whose runs had their own cutoff and k-meshes, with no correction. The electrons' responses are plain r²SCAN's. The spectrum is of independent electrons on a finer mesh, with the empty bands raised by HSE06's shift. Tauc's line is fitted where α is 30,000 to 200,000 per cm, and no gap is given where it ends well below the cells' lowest transitions. The index is at 633 nm, from ε∞ in a finite field, with that spectrum's dispersion.", "check_against_measurements": {"summary": "Against measurements on dense films and bulk glasses of oxides and oxynitrides, this method's mean error, and its root-mean-square error in a change, were: density 1% low and 5% (45 cases); Young's modulus 18% low and 21% (29 cases); index 1% high and 3% (34 cases); dielectric constant κ 3% low and 37% (76 cases); Tauc gap 13% low and 23% (31 cases, and 1 with no value). Over amorphous materials of all sorts, they were 1% high and 2% for 50 bond lengths, and 1% high and 13% for 53 coordination numbers. No formation energy or thermal conductivity was compared.", "properties": {"density": {"bar": "met", "least_change_taken_as_resolved": "12%"}, "Young's modulus": {"bar": "missed, with an error in a change of 21% (23% among films), against a bar of 11% and 64% for predicting no change", "least_change_taken_as_resolved": "26%"}, "refractive index": {"bar": "missed, with an error in a change of 4.1% among films, against a bar of 3.5% and 19% for predicting no change", "least_change_taken_as_resolved": "7%"}, "dielectric constant κ": {"bar": "missed, with an error in a change of 37% (45% among films), against a bar of 15% and 90% for predicting no change", "least_change_taken_as_resolved": "57%"}, "Tauc gap": {"bar": "missed, with an error in a change of 23%, against a bar of 9% and 39% for predicting no change", "least_change_taken_as_resolved": "26%"}, "mean bond length": {"bar": "missed, with an error in a change of 2.7% among films, against a bar of 2% and 22% for predicting no change", "least_change_taken_as_resolved": "4%"}, "mean coordination number": {"bar": "missed, with an error in a change of 13% (15% among films), against a bar of 10% and 69% for predicting no change", "least_change_taken_as_resolved": "17%"}}}, "atoms_in_the_cell": {"Al": 12, "Hf": 20, "O": 66, "Zr": 4}, "density_g_per_cm3": 7.638, "youngs_modulus_gpa": 163.249, "mean_coordination": 6.167, "mean_bond_length_angstrom": 2.043, "formation_energy_ev_per_atom": -3.581, "bulk_modulus_gpa": 153.065, "shear_modulus_gpa": 61.732, "failures": [], "structure_from_the_learned_potential": {"cubic_cell_side_angstrom": 10.516, "positions_angstrom": {"Al": [[8.166, 2.076, 1.962], [6.438, 3.179, 9.96], [0.286, 7.189, 7.44], [2.789, 6.701, 8.997], [1.685, 1.529, 9.767], [7.995, 8.474, 7.825], [4.124, 10.508, 5.12], [0.481, 1.106, 2.943], [4.916, 1.084, 8.889], [0.51, 4.422, 5.676], [4.193, 8.872, 10.284], [8.813, 4.125, 3.549]], "Hf": [[6.54, 6.885, 5.018], [1.219, 8.968, 4.438], [6.864, 9.678, 0.817], [9.138, 6.816, 9.859], [2.817, 6.145, 5.693], [5.338, 4.245, 6.741], [5.706, 4.523, 2.846], [8.385, 4.253, 7.301], [5.964, 6.33, 10.169], [8.793, 1.167, 9.342], [7.059, 9.917, 3.932], [3.081, 3.233, 4.106], [2.668, 2.259, 7.096], [0.479, 4.193, 9.369], [4.153, 8.21, 2.786], [6.953, 1.03, 6.752], [10.058, 1.601, 5.869], [4.746, 8.447, 7.054], [3.505, 3.827, 0.427], [1.604, 9.646, 7.981]], "O": [[0.684, 10.068, 2.145], [9.935, 5.161, 2.666], [10.251, 7.306, 0.967], [7.446, 7.935, 9.479], [8.857, 2.142, 7.444], [3.137, 4.237, 6.461], [5.653, 4.528, 0.763], [2.23, 3.167, 8.968], [4.868, 7.723, 8.919], [7.367, 3.317, 2.894], [6.71, 8.152, 6.719], [4.586, 2.545, 2.632], [3.493, 1.647, 5.325], [6.892, 3.037, 6.389], [7.895, 2.514, 0.289], [9.04, 6.974, 7.658], [4.799, 6.389, 6.251], [7.541, 0.517, 2.302], [5.264, 10.28, 10.161], [5.358, 9.952, 2.467], [0.13, 8.374, 8.914], [0.355, 0.305, 4.541], [2.602, 8.401, 9.581], [2.76, 7.513, 4.272], [7.553, 8.473, 2.165], [5.821, 0.573, 5.047], [0.618, 8.707, 6.377], [4.929, 4.152, 4.679], [3.094, 9.98, 3.703], [8.592, 10.208, 0.057], [0.889, 0.939, 7.271], [2.042, 1.9, 3.038], [5.404, 10.354, 7.553], [2.756, 7.347, 7.337], [2.384, 7.386, 1.698], [2.606, 1.911, 0.67], [0.966, 10.45, 9.837], [3.372, 4.664, 2.342], [8.045, 8.135, 4.477], [7.746, 6.232, 0.729], [3.192, 9.602, 1.1], [0.796, 6.12, 6.109], [1.739, 4.863, 4.248], [0.156, 7.588, 3.527], [1.091, 6.099, 8.86], [4.84, 2.45, 10.165], [4.658, 2.475, 7.567], [5.186, 7.815, 0.878], [1.458, 4.622, 0.636], [3.035, 0.741, 8.626], [9.714, 2.294, 2.787], [10.494, 4.083, 7.379], [6.787, 1.666, 8.826], [8.316, 0.614, 5.208], [10.484, 2.25, 9.84], [7.135, 5.445, 6.306], [5.225, 8.678, 4.723], [3.846, 5.525, 9.767], [1.235, 2.781, 5.502], [7.619, 5.607, 3.673], [6.474, 4.561, 8.718], [9.065, 4.857, 9.304], [3.156, 9.658, 6.376], [8.325, 10.202, 7.822], [9.367, 3.812, 5.214], [5.279, 6.521, 3.3]], "Zr": [[1.407, 5.755, 2.337], [8.851, 7.05, 2.711], [1.13, 8.866, 0.616], [3.612, 0.838, 2.082]]}}, "structure_relaxed_by_dft": {"cubic_cell_side_angstrom": 10.493, "positions_angstrom": {"Al": [[8.155, 2.065, 1.955], [6.427, 3.175, 9.948], [0.274, 7.175, 7.414], [2.761, 6.687, 8.975], [1.686, 1.527, 9.744], [7.975, 8.459, 7.808], [4.118, 10.477, 5.106], [0.488, 1.096, 2.947], [4.905, 1.084, 8.87], [0.507, 4.411, 5.66], [4.18, 8.853, 10.256], [8.789, 4.107, 3.54]], "Hf": [[6.529, 6.87, 5.009], [1.225, 8.954, 4.427], [6.852, 9.633, 0.805], [9.121, 6.791, 9.84], [2.813, 6.117, 5.679], [5.329, 4.239, 6.729], [5.693, 4.511, 2.844], [8.375, 4.254, 7.293], [5.948, 6.316, 10.133], [8.781, 1.163, 9.316], [7.059, 9.9, 3.922], [3.066, 3.22, 4.095], [2.659, 2.25, 7.075], [0.483, 4.176, 9.357], [4.145, 8.187, 2.778], [6.929, 1.036, 6.733], [10.029, 1.612, 5.857], [4.728, 8.432, 7.029], [3.494, 3.819, 0.434], [1.579, 9.631, 7.962]], "O": [[0.664, 10.028, 2.165], [9.916, 5.14, 2.665], [10.237, 7.283, 0.962], [7.425, 7.931, 9.466], [8.83, 2.147, 7.431], [3.125, 4.221, 6.455], [5.638, 4.524, 0.763], [2.236, 3.161, 8.949], [4.861, 7.711, 8.897], [7.347, 3.297, 2.888], [6.696, 8.14, 6.7], [4.591, 2.557, 2.606], [3.492, 1.636, 5.31], [6.882, 3.039, 6.366], [7.887, 2.514, 0.288], [9.005, 6.942, 7.65], [4.79, 6.374, 6.241], [7.538, 0.505, 2.288], [5.252, 10.26, 10.137], [5.353, 9.93, 2.457], [0.115, 8.363, 8.885], [0.376, 0.312, 4.552], [2.596, 8.39, 9.547], [2.752, 7.488, 4.257], [7.529, 8.442, 2.172], [5.811, 0.569, 5.031], [0.601, 8.685, 6.357], [4.902, 4.152, 4.675], [3.092, 9.953, 3.686], [8.586, 10.183, 0.059], [0.879, 0.948, 7.264], [2.05, 1.874, 3.03], [5.383, 10.333, 7.53], [2.739, 7.325, 7.315], [2.393, 7.378, 1.682], [2.594, 1.921, 0.672], [0.953, 10.432, 9.821], [3.363, 4.665, 2.349], [8.042, 8.114, 4.47], [7.73, 6.213, 0.729], [3.179, 9.592, 1.084], [0.791, 6.101, 6.099], [1.728, 4.848, 4.247], [0.172, 7.553, 3.518], [1.062, 6.097, 8.843], [4.83, 2.444, 10.148], [4.655, 2.458, 7.545], [5.171, 7.8, 0.872], [1.46, 4.628, 0.633], [3.026, 0.734, 8.615], [9.697, 2.289, 2.797], [10.487, 4.058, 7.36], [6.771, 1.664, 8.808], [8.302, 0.617, 5.182], [10.469, 2.245, 9.822], [7.117, 5.434, 6.29], [5.201, 8.664, 4.725], [3.833, 5.516, 9.734], [1.241, 2.775, 5.479], [7.594, 5.585, 3.663], [6.454, 4.558, 8.706], [9.045, 4.828, 9.296], [3.128, 9.636, 6.356], [8.311, 10.185, 7.793], [9.344, 3.801, 5.205], [5.268, 6.513, 3.293]], "Zr": [[1.405, 5.758, 2.345], [8.837, 7.03, 2.71], [1.125, 8.853, 0.616], [3.632, 0.84, 2.065]]}}, "run_times": ["melt and quench on the learned potential PET-MAD-S 1.6 (with VASP's single points, to correct its pressure), 6 runs (97 to 102 atoms): 7,576 to 8,475 s each on 4 vCPUs (AMD EPYC).", "r²SCAN+rVV10 relaxation in VASP, 6 runs (97 to 102 atoms): 282 to 1,108 s each on 16 vCPUs (AMD EPYC, Intel Xeon).", "r²SCAN response to a field in VASP, 4 runs (97 to 102 atoms): 874 to 1,851 s each on 16 vCPUs (AMD EPYC, Intel Xeon).", "r²SCAN+rVV10 force constants in VASP, 4 runs (97 to 102 atoms): 512 to 4,314 s each on 16 vCPUs (AMD EPYC, Intel Xeon).", "r²SCAN+rVV10 elastic constants in VASP, 6 runs (97 to 102 atoms): 916 to 1,332 s each on 16 vCPUs (AMD EPYC, Intel Xeon).", "HSE06 levels in VASP, 4 runs (97 to 102 atoms): 140 to 232 s each on 16 vCPUs (AMD EPYC, Intel Xeon).", "r²SCAN optical spectrum in VASP, 4 runs (97 to 102 atoms): 481 to 895 s each on 16 vCPUs (AMD EPYC)."]}